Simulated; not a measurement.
{"reaction": "ReCl(CO)5 → ReCl(CO)4 + CO", "what": "Loss of CO from pentacarbonylchlororhenium as a neutral molecule, in the gas", "ligands": {"CO": "carbonyl"}, "about": "Each species is calculated as one uncharged molecule in vacuum, in its lowest form found, whatever its form in a real solid, liquid or vapour. Molecules are chosen to fill series, and some have never been made.", "series": ["Loss of CO from Re(CO)5Z as a neutral molecule, in the gas"], "method": {"program": "The DFT code, in Gaussian basis sets, with all electrons and scalar relativity (X2C).", "structures": "Shapes, conformers and spins were searched with the learned potential OrbMol-v2. The lowest few of each spin were then relaxed in PBE0-D3(BJ), which also gave the harmonic vibrations. That used x2c-TZVPPall on C and H, and the energies' basis on other atoms.", "energies": "Single points on those structures, each with a search for lower electronic states, in x2c-TZVPPall (quadruple zeta from K on) with added diffuse functions, and with no counterpoise correction. Open shells are unrestricted, and so is a singlet where that lowers it. Each species has the spin that is lowest in ωB97M-V, which is the main method. ωB97M(2) is a double hybrid. Its second-order term can fail badly for a partly filled d shell, above all in the first row.", "CCSD(T)": "On restricted Hartree–Fock orbitals, in x2c-TZVPPall, plus MP2's change on going to x2c-QZVPPall with added diffuse functions. Hf to Hg instead have cc-pwCVTZ-PP and cc-pwCVQZ-PP, with core potentials. The valence is correlated, with any shells just under it, and the rest is frozen. It isn't extrapolated to a complete basis.", "thermal_terms": "An ideal gas at 1 bar, of rigid rotors with PBE0-D3(BJ)'s unscaled harmonic vibrations. The entropy of modes under about 100 cm⁻¹ is damped by Grimme's formula. Only one conformer counts, so entropies and free energies of floppy molecules are rough. All the methods share these terms, and the spin–orbit shift.", "charges_and_bond_orders": "Intrinsic charges and spin populations come from the DFT code's own form of intrinsic atomic orbitals, and bond orders are Wiberg–Mayer indices in similar orbitals.", "spin_orbit_coupling": "Its shift is that of self-consistent two-component PBE0, in a triple-zeta basis with spin–orbit core potentials on heavy atoms. A light degenerate radical has its first-order lowering instead, and a free F, Cl or Br atom has its hydride's shift plus that lowering (an atom's from the DFT code's built-in PBE atom)."}, "check_against_measurements": "This reaction counts as unchecked, as the check had too few cases like it. On 25 measured binding enthalpies of neutral ligands (mostly CO on transition metals, and amines and ethers on group 13), ωB97M-V is off by a mean of 13 kJ/mol (12%), and misses the marks that were set beforehand.", "check_of_the_search": "Of 139 random reactions that were searched again, with 2.5 times the effort and other random starts, 0 of 263 species and 2 of 32 saddles came out over 4 kJ/mol lower. The largest fall in a barrier was 41 kJ/mol (13%). The reaction enthalpies moved by a mean of 0.1 kJ/mol (0.04%). That leaves out 1 whose repeat hadn't ended.", "products_less_reactants": {"enthalpy_at_298_K_kJ_per_mol": {"ωB97M-V": 120.6, "PBE0-D3(BJ)": 128.9, "r²SCAN-D4": 131.0, "ωB97M(2)": 129.8, "CCSD(T)": 119.3}, "agreement": "The 5 values agree on its sign. They span 12 kJ/mol, or 10% of ωB97M-V's.", "its_parts_kJ_per_mol": {"ωB97M-V electronic energy": 128.0, "spin–orbit shift": -1.1, "PBE0-D3(BJ) zero-point energy": -8.4, "heating to 298 K": 2.1}, "PBE0-D3(BJ)_entropy_at_298_K_J_per_mol_K": 159, "ωB97M-V_Gibbs_energy_at_1_bar_kJ_per_mol": {"298 K": 73, "500 K": 40, "700 K": 7}, "D3(BJ)_dispersion's_part_of_PBE0's_value_kJ_per_mol": 6.8}, "the_broken_bond_in_PBE0-D3(BJ)": {"ligand": "CO", "distances_Å": {"Re–C": 2.003}, "bond_order": 0.79, "relaxed_force_constant_N_per_m": 235, "ligand's_intrinsic_charge_e": 0.04, "ligand's_Bader_charge_e": -0.13, "electronic_energy_to_part_the_unrelaxed_fragments_kJ_per_mol": 202, "their_relaxation_afterwards_kJ_per_mol": {"the rest": -65, "the ligand": 0}}, "ceilings_on_the_rate": {"method": "A rough ceiling, as no path was searched: the equilibrium constant, times the rate at which the two products would rejoin if every collision of hard spheres 5 Å across did so, and at most kT/h. A barrier to rejoining, a change of spin or the need to line up makes the real rate lower, perhaps by powers of ten. It's the forward rate alone, in the high-pressure limit, so a small molecule at a reactor's pressure can be far slower, and a surface far faster. The rates aren't checked against measurements, and an error of 10 kJ/mol changes one 8-fold at 300 °C. The methods share their entropies, whose error can be tenfold too, and isn't in the spread.", "200 °C": {"log10_of_the_rate_per_s": {"ωB97M-V": 5.0, "PBE0-D3(BJ)": 4.1, "r²SCAN-D4": 3.8, "ωB97M(2)": 4.0, "CCSD(T)": 5.1}, "spread_across_methods_in_powers_of_ten": 1.3, "in_ωB97M-V": {"set_by": "the products' parting", "ΔH_kJ_per_mol": 119, "log10_of_the_prefactor_of_exp(−ΔH/RT)_per_s": 18.2}}, "300 °C": {"log10_of_the_rate_per_s": {"ωB97M-V": 7.3, "PBE0-D3(BJ)": 6.6, "r²SCAN-D4": 6.4, "ωB97M(2)": 6.5, "CCSD(T)": 7.4}, "spread_across_methods_in_powers_of_ten": 1.1, "in_ωB97M-V": {"set_by": "the products' parting", "ΔH_kJ_per_mol": 118, "log10_of_the_prefactor_of_exp(−ΔH/RT)_per_s": 18.1}}, "400 °C": {"log10_of_the_rate_per_s": {"ωB97M-V": 8.9, "PBE0-D3(BJ)": 8.3, "r²SCAN-D4": 8.1, "ωB97M(2)": 8.2, "CCSD(T)": 9.0}, "spread_across_methods_in_powers_of_ten": 0.9, "in_ωB97M-V": {"set_by": "the products' parting", "ΔH_kJ_per_mol": 117, "log10_of_the_prefactor_of_exp(−ΔH/RT)_per_s": 18.0}}}, "species": [{"species": "ReCl(CO)5", "name": "pentacarbonylchlororhenium", "formula": "C5ClO5Re", "spin": "singlet", "spins_tried": ["singlet", "triplet", "quintet"], "starts_relaxed": {"by the learned potential": 28, "by DFT, until clearly higher": 3}, "in_PBE0-D3(BJ)": {"bonds_to_the_centre": [{"ligand": "Cl", "count": 1, "distances_Å": {"Re–Cl": 2.458}, "bond_order": 0.41, "relaxed_force_constant_N_per_m": 176, "ligand's_intrinsic_charge_e": -0.54}, {"ligand": "CO", "count": 4, "distances_Å": {"Re–C": 2.003}, "bond_order": 0.79, "relaxed_force_constant_N_per_m": 235, "ligand's_intrinsic_charge_e": 0.04}, {"ligand": "CO", "count": 1, "distances_Å": {"Re–C": 1.928}, "bond_order": 1.05, "relaxed_force_constant_N_per_m": 367, "ligand's_intrinsic_charge_e": -0.09}], "angles_degrees": {"C–Re–C": [90, 92, 175], "C–Re–Cl": [88, 180]}, "centre's_charge_e": {"intrinsic": 0.47, "Bader": 1.41}, "dipole_moment_D": 2.78, "highest_filled_level_eV": -7.33, "orbital_gap_eV": 4.77, "zero_point_energy_kJ_per_mol": 115.8, "entropy_at_298_K_J_per_mol_K": 477, "strongest_harmonic_infrared_bands_[cm⁻¹,km/mol]": [[315, 23], [380, 140], [623, 215], [2085, 1046], [2142, 3336]], "atoms_Å": "Re 0.000 0.000 0.000; Cl -1.732 -1.686 -0.443; C 1.195 -1.027 -1.237; O 1.861 -1.615 -1.937; C 1.359 1.323 0.348; O 2.165 2.108 0.554; C -1.316 0.910 1.206; O -2.066 1.416 1.884; C 0.603 -1.146 1.528; O 0.935 -1.801 2.389; C -0.724 1.028 -1.560; O -1.141 1.600 -2.442"}}, {"species": "ReCl(CO)4", "name": "tetracarbonylchlororhenium", "formula": "C4ClO4Re", "spin": "singlet", "spins_tried": ["singlet", "triplet", "quintet"], "starts_relaxed": {"by the learned potential": 30, "by DFT, until clearly higher": 3}, "in_PBE0-D3(BJ)": {"bonds_to_the_centre": [{"ligand": "Cl", "count": 1, "distances_Å": {"Re–Cl": 2.332}, "bond_order": 0.58, "relaxed_force_constant_N_per_m": 221, "ligand's_intrinsic_charge_e": -0.46}, {"ligand": "CO", "count": 2, "distances_Å": {"Re–C": 1.899}, "bond_order": 1.17, "relaxed_force_constant_N_per_m": 382, "ligand's_intrinsic_charge_e": -0.06}, {"ligand": "CO", "count": 2, "distances_Å": {"Re–C": 2.001}, "bond_order": 0.8, "relaxed_force_constant_N_per_m": 226, "ligand's_intrinsic_charge_e": 0.03}], "angles_degrees": {"C–Re–C": [85, 90, 179], "C–Re–Cl": [90, 137]}, "centre's_charge_e": {"intrinsic": 0.52, "Bader": 1.37}, "dipole_moment_D": 0.88, "highest_filled_level_eV": -7.61, "orbital_gap_eV": 4.24, "zero_point_energy_kJ_per_mol": 94.0, "entropy_at_298_K_J_per_mol_K": 438, "strongest_harmonic_infrared_bands_[cm⁻¹,km/mol]": [[368, 84], [600, 53], [2067, 1182], [2100, 683], [2131, 1763]], "atoms_Å": "Re 0.000 0.000 0.000; Cl 1.935 0.183 -1.289; C -1.872 -0.100 -0.299; O -2.990 -0.156 -0.543; C -0.445 -0.119 1.842; O -0.651 -0.187 2.966; C 0.135 -1.993 -0.108; O 0.174 -3.124 -0.144; C -0.109 1.996 0.091; O -0.207 3.121 0.166"}}, {"species": "CO", "name": "carbon monoxide", "formula": "CO", "smiles": "[C-]#[O+]", "spin": "singlet"}], "run_times": ["search over shapes, conformers and spins, with the learned potential OrbMol-v2, 3 runs (2 to 12 atoms): 11 to 53 s each on 4 vCPUs (AMD EPYC, Intel Xeon).", "PBE0-D3(BJ) relaxations and vibrations, in the DFT code, 2 runs (10 to 12 atoms): 1,110 to 2,221 s each on 8 vCPUs (AMD EPYC).", "single points in four functionals, with PBE0's charges and bond orders, in the DFT code, 2 runs (10 to 12 atoms): 203 to 263 s each on 8 vCPUs (AMD EPYC).", "PBE0-D3(BJ) relaxations and vibrations, in the DFT code (2 atoms): 6 s on 4 vCPUs (AMD EPYC).", "single points in four functionals, with PBE0's charges and bond orders, in the DFT code (2 atoms): 9 s on 4 vCPUs (AMD EPYC).", "PBE0 single points without and with spin–orbit coupling, in the DFT code (12 atoms): 28 s on 8 vCPUs (AMD EPYC).", "CCSD(T) in a triple-zeta basis, and MP2 in a quadruple-zeta one, in the DFT code (12 atoms): 539 s on 32 vCPUs (AMD EPYC).", "PBE0 single points without and with spin–orbit coupling, in the DFT code, 2 runs (2 to 10 atoms): 3 to 21 s each on 4 vCPUs (AMD EPYC).", "CCSD(T) in a triple-zeta basis, and MP2 in a quadruple-zeta one, in the DFT code (10 atoms): 462 s on 16 vCPUs (AMD EPYC).", "CCSD(T) in a triple-zeta basis, and MP2 in a quadruple-zeta one, in the DFT code (2 atoms): 3 s on 4 vCPUs (AMD EPYC).", "PBE0-D3(BJ) single points of the two unrelaxed fragments, in the DFT code (10 atoms): 57 s on 4 vCPUs (AMD EPYC)."]}